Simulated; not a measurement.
{"material": "A free film of θ (C2/m) Al2O3 with (-201) faces, 2 layers of cations thick, at its crystal's own lattice, bare", "series": ["A free film of θ (C2/m) Al2O3 with (-201) faces, at its crystal's own lattice, bare. What changes is the thickness."], "method": "Plane-wave PAW DFT in VASP 6.6.1, with static nuclei and a 600 eV cutoff, on a neutral periodic film of Al4O6 with 14 Å of vacuum and a dipole correction. It was cut from the crystal's r²SCAN+rVV10 structure (indexed on a cell of 11.771, 2.904 and 5.610 Å at 90.0°, 104.0° and 90.0°), with a face of 2.904 × 7.225 Å at 78.4°. Energies are on a 5×1 k-mesh that is shifted off Γ. Levels are on a 4×2 one with Γ, which can miss a band's edge, and so are HSE06's energies, as differences from r²SCAN+rVV10's. One-shot HSE06 is HSE06's energy and levels on r²SCAN+rVV10's orbitals, without self-consistency. There is no vibrational energy, substrate or electrode. The learned potential PET-MAD, with an electrostatic term of ours, relaxed 274 arrangements of a face on 1 cut between the layers of cations, with the inside held, and then 33 whole films. It also relaxed 1 start made from the forms that like films take at another thickness or strain, in a smaller cell or in a like compound. With steps from PET-MAD, r²SCAN+rVV10 relaxed 2 structures, and this is the lowest. The others ended +1.02 eV from it. One that only DFT keeps may have little or no barrier against leaving its phase. No larger cell was searched, and no other phase unless this film or a like one fell into it. Every atom was free, with no symmetry. The other functionals' values are single points on that structure and on its crystal's. By our own marks, a film keeps its phase if at most a twentieth of its middle layers' bonds break, as few are new, and as vectors they lie within 0.35 Å of the crystal's on average. A bond that moves by over 1.2 Å counts as broken.", "known_errors": ["r²SCAN+rVV10's bare surface energies, as means over Wulff shapes, against 17 measured on oxides, nearly all by calorimetry on powders: 28% off on average (our mark is 25%), and 7 are too large in size; the changes between them are 79% off (mark 50%), and 37 of 49 go the right way. This missed our marks. The measurements disagree too: monoclinic ZrO2 has 3.45 J/m² by its heat of solution (Radha et al., 2009), and 1.93 by that of adsorbing water (Drazin and Castro, 2015).", "r²SCAN+rVV10's shifts of the outer atoms, against 18 from diffraction on TiO2, Al2O3, MgO and ZnO: 64% off on average (our mark is 40%), and 12 are too large in size; 16 of 18 have the right sign. This missed our marks.", "The crystals' ionisation energies in HSE06, one-shot or self-consistent, against 9 from photoemission on oxides and GaN: 7% off on average (our mark is 10%), and 3 are too large in size; the changes between them are 71% off (mark 50%), and 24 of 27 go the right way. This missed our marks.", "A search with twice the effort, from another seed, found a lower form, by over 0.02 J/m², in 0 of 40 bare films that keep their phase. The largest gain was 0.00 J/m², or 0% of their mean surface energy.", "The records give the forms so found, but a film with no such start may have missed as much.", "In PBEsol, Quantum ESPRESSO's energies for each area differ from VASP's by 1.1% on average, in 82 of our bare films.", "On average over the 27 of our bare Al2O3 films that had both, one-shot HSE06 differs from self-consistent HSE06 by 0.2% in the energy for each area, +0.06 eV (+0.8%) in the ionisation energy and -0.01 eV (-0.2%) in the gap."], "doubts": ["Some of these results are doubtful; see the notes after them."], "thickness_at_the_crystal's_density_nm": 0.45, "r²SCAN+rVV10_phase": "Of the 12 bonds that its middle has as cut, it has broken 6, and it has made 1 new. As vectors they lie 0.98 Å from the crystal's. The coordination there is 4.3. So it has left its phase, as it was cut.", "energies": {"about": "The film's energy over that of its crystal, for the area of its two faces, so it's their mean.", "excess_energy_J_per_m2": {"r²SCAN+rVV10": 1.24, "r²SCAN": 1.043, "PBEsol": 0.964, "LDA": 1.161, "one-shot HSE06": 0.883, "HSE06": 0.881, "spread_as_percent_of_the_main_value": 29}, "the_compound's_usual_phase": "α (corundum, R-3c)", "the_film's_energy_over_that_phase's_crystal_meV_per_cation": {"r²SCAN+rVV10": 872.2, "r²SCAN": 723.4, "PBEsol": 713.0, "LDA": 872.7, "one-shot HSE06": 611.7, "HSE06": 610.2}, "its_own_crystal's_part_of_that_meV_per_cation": {"r²SCAN+rVV10": 76.9, "r²SCAN": 54.6, "PBEsol": 94.7, "LDA": 127.8, "one-shot HSE06": 45.1, "HSE06": 44.9}}, "r²SCAN+rVV10_stress": {"about": "The film's stress beyond its crystal's, as the mean of its two faces. It's positive where a face would shrink, and x is along the cell's first axis.", "excess_stress_N_per_m": {"xx": 1.44, "yy": -0.99, "xy": 0.0}}, "levels_eV": {"the_top's_vacuum_over_the_bottom's": {"r²SCAN+rVV10": 1.65, "r²SCAN": 1.66, "PBEsol": 1.56, "LDA": 1.56, "HSE06": 1.68}, "about_the_edges": "Against the vacuum beside each face. The film's own edges are its last filled and first empty levels, wherever in the film they lie.", "the_film's_own_edges": {"r²SCAN+rVV10": {"top": {"ionisation_energy": 8.51, "electron_affinity": 4.05}, "bottom": {"ionisation_energy": 6.86, "electron_affinity": 2.41}, "gap": 4.45}, "one-shot HSE06": {"top": {"ionisation_energy": 9.37, "electron_affinity": 3.91}, "bottom": {"ionisation_energy": 7.72, "electron_affinity": 2.27}, "gap": 5.46}, "HSE06": {"top": {"ionisation_energy": 9.35, "electron_affinity": 3.89}, "bottom": {"ionisation_energy": 7.67, "electron_affinity": 2.2}, "gap": 5.47}}}, "r²SCAN+rVV10_structure": {"about": "Coordinations are Hoppe's effective ones, with their weighted bond lengths. An anion's charge is Bader's, with its hydrogens'. A face's anions are those down to 1.2 Å under its outer layer of cations.", "space_group_within_0.05_A": "Cm", "its_cut_leaves_two_like_faces": true, "the_crystal": {"coordination": 4.9, "bond_A": 1.85, "bader_charge_e": 2.5, "anions": ["4 O on 3 cations at 1.81 Å, -1.66 e", "2 O on 4 cations at 1.93 Å, -1.68 e"]}, "layers_of_cations_from_the_top": {"coordination": [4.2, 4.5], "bond_A": [1.808, 1.828], "bader_charge_e": [2.49, 2.49]}, "each_face's_anions_and_any_foreign_ones_inside": {"top": ["1 O on 2 cations at 1.67 Å, -1.62 e", "1 O on 3 cations at 1.79 Å, -1.68 e", "1 O on 4 cations at 1.92 Å, -1.70 e"], "bottom": ["3 O on 3 cations at 1.84 Å, -1.66 e"]}, "cell_A": [[2.904, 0.0, 0.0], [1.452, 7.078, 0.0], [0.0, 0.0, 18.5]], "fractional_positions": {"O": "0.7406 0.6212 0.6212; 0.1030 0.8964 0.5349; 0.2875 0.5273 0.4941; 0.4528 0.1968 0.4680; 0.6463 0.8098 0.4099; 0.8106 0.4810 0.3788", "Al": "0.2199 0.6627 0.5800; 0.5731 0.9562 0.4866; 0.8715 0.3594 0.4636; 0.2315 0.6393 0.4007"}}, "notes_on_the_results": {"doubts": ["This film has left the phase that it was cut from, so its values are those of what it became, and its energy for each area isn't that phase's surface energy. "]}, "run_times": ["a crystal's r²SCAN+rVV10 relaxation in VASP, with steps from PET-MAD (10 atoms): 394 s on 16 vCPUs (Intel Xeon).", "a search of the faces with the learned potential PET-MAD, 2 runs (10 atoms): 116 to 124 s each on 16 vCPUs (AMD EPYC, Intel Xeon).", "a film's r²SCAN+rVV10 relaxation in VASP, with steps from PET-MAD, 2 runs (10 atoms): 242 to 1,077 s each on 8 vCPUs (AMD EPYC).", "relaxations with the learned potential PET-MAD (10 atoms): 28 s on 8 vCPUs (AMD EPYC).", "a film's single points in VASP, in r²SCAN+rVV10, r²SCAN, PBEsol and the LDA, with Bader's charges by critic2 (10 atoms): 202 s on 8 vCPUs (Intel Xeon).", "a film's one-shot HSE06 single point in VASP, after one in r²SCAN+rVV10 (10 atoms): 121 s on 16 vCPUs (Intel Xeon).", "a film's HSE06 single point in VASP, after one in r²SCAN+rVV10 (10 atoms): 177 s on 16 vCPUs (AMD EPYC).", "a crystal's single points in VASP, in r²SCAN+rVV10, r²SCAN, PBEsol and the LDA, with Bader's charges by critic2, 2 runs (10 atoms): 135 to 185 s each on 8 vCPUs (AMD EPYC).", "a crystal's one-shot HSE06 single point in VASP, after one in r²SCAN+rVV10, 3 runs (10 atoms): 79 to 212 s each on 8 vCPUs (AMD EPYC).", "a crystal's HSE06 single point in VASP, after one in r²SCAN+rVV10 (10 atoms): 370 s on 16 vCPUs (AMD EPYC).", "a crystal's single points in VASP, in r²SCAN+rVV10, r²SCAN, PBEsol and the LDA, with Bader's charges by critic2 (10 atoms): 132 s on 16 vCPUs (AMD EPYC).", "a crystal's HSE06 single point in VASP, after one in r²SCAN+rVV10, 2 runs (10 atoms): 512 to 780 s each on 32 vCPUs (AMD EPYC).", "a crystal's r²SCAN+rVV10 relaxation in VASP, with steps from PET-MAD (10 atoms): 409 s on 8 vCPUs (AMD EPYC)."]}